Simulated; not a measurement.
{"formula": "Sc2ZrZn5", "space_group": "I4/mmm", "property": "magnetic moments under pressure", "method": {"name": "r²SCAN, from cells of slightly less and more volume with the shape and atoms relaxed, at 0 K", "program": "dft", "known_error": "In our tests of r²SCAN on three strongly magnetic metals, the net moment's fall with pressure was within 12% of the measured one in two of them, but three times too small in YFe₂, and in 29 crystals whose d ln m/d ln V was 1 or more, another meta-GGA found no magnetic order in half, and typically differed by a factor of two in the rest."}, "caution": "The crystal's structure or ground state is in some doubt; see the notes after the results.", "structure": {"cell": {"a": 4.518, "c": 13.403}, "sites": [["Sc", "4e", 0, 0, 0.2602], ["Zr", "2a", 0, 0, 0], ["Zn", "2b", 0, 0, 0.5], ["Zn", "8g", 0, 0.5, 0.1188]], "relaxed_in": "r²SCAN", "starting_structure": "a calculated one from the Alexandria database"}, "values": {"log_moment_slope_with_log_volume": 1.36, "hydrostatic_bulk_modulus_GPa": 92.9}, "ground_state": {"method": "r²SCAN", "program": "dft", "energy_above_hull_meV_per_atom": 76, "magnetic_order": "ferromagnetic"}, "notes_on_the_results": {"notes": ["With 2% less and more volume (steps of 0.02 in ln V), and the shape and atoms relaxed, in the same magnetic order, the pressure changes by +1.94 and −1.78 GPa, which is a bulk modulus of 92.9 GPa. Each 1% of volume changes a by 0.35% and c by 0.31%.", "The integral of the spin density's size, which is 0.08 μB per atom, changes by −2.55% when squeezed and by +2.89% when stretched, so d ln m/d ln V is 1.36. The net moment changes by −0.011 and +0.012 μB per formula unit.", "The remaining notes are on the crystal's structure and ground state.", "DFT often gives a metal weak moments that the real one lacks, so this one's may not be real."]}, "run_times": {"this_property": ["r²SCAN relaxation in a fixed cell, 5 runs (8 atoms, 800 k-points, spin-polarised): from 13 s to 40 s (both of those: 3 steps) on 16 vCPUs, summing to 2.0 min."]}}